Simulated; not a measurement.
{"formula": "Y4Pd3Au", "space_group": "Pmm2", "property": "Bader charges", "method": {"name": "r²SCAN, with Bader's analysis of the density", "program": "our DFT code", "known_error": "In our tests on over 100 crystals, our DFT code's and VASP's mean charges of an element differed by 0.01 e in the median, and by about 0.3 e at most, in perchlorates, where our DFT code's match a calculation with all the electrons."}, "notes": ["Sites are numbered by element in the order of the structure's list, and are given only where an element's atoms differ by 0.05 e or more.", "A Bader charge is not an oxidation state: in a salt it's usually smaller, and in an alloy it also counts how the atoms share the space.", "Our own script averages the atoms' charges, and gives any maximum of the density on a bond between two like atoms of a non-metal or metalloid to those atoms.", "Electrons between the atoms, as in an electride, count as an atom's unless the density has a maximum there.", "The values leave out spin–orbit coupling."], "values": {"mean_charges_e": {"Y": 1.67, "Pd": -1.65, "Au": -1.75}, "charges_of_unlike_sites_e": {"Y1": 1.7, "Y2": 1.66, "Y3": 1.65, "Y4": 1.67, "Pd1": -1.66, "Pd2": -1.67, "Pd3": -1.6}, "mean_basin_volumes_Å3": {"Y": 16.2, "Pd": 28.7, "Au": 30.8}}, "structure": {"cell": {"a": 3.74, "b": 4.598, "c": 10.565}, "sites": [["Y", "1a", 0, 0, 0], ["Y", "1b", 0, 0.5, 0.2807], ["Y", "1c", 0.5, 0, 0.5024], ["Y", "1d", 0.5, 0.5, 0.7718], ["Pd", "1a", 0, 0, 0.7239], ["Pd", "1b", 0, 0.5, 0.5541], ["Pd", "1c", 0.5, 0, 0.2254], ["Au", "1d", 0.5, 0.5, 0.0544]], "relaxed_in": "r²SCAN", "starting_structure": "a calculated one from the Alexandria database"}, "ground_state": {"method": "r²SCAN", "program": "our DFT code", "energy_above_hull_meV_per_atom": 0, "magnetic_order": "none"}, "run_times": {"this_property": ["Our DFT code, r²SCAN single point with Bader charges (8 atoms, 480 k-points): 39 s on 4 vCPUs (AMD EPYC)."]}}